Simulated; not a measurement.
{"formula": "HfTiPd", "space_group": "P4/nmm", "property": "Bader charges", "method": {"name": "r²SCAN, with Bader's analysis of the density", "program": "our DFT code", "known_error": "In our tests on over 100 crystals, our DFT code's and VASP's mean charges of an element differed by 0.01 e in the median, and by about 0.3 e at most, in perchlorates, where our DFT code's match a calculation with all the electrons."}, "notes": ["A Bader charge is not an oxidation state: in a salt it's usually smaller, and in an alloy it also counts how the atoms share the space.", "Our own script averages the atoms' charges, and gives any maximum of the density on a bond between two like atoms of a non-metal or metalloid to those atoms.", "Electrons between the atoms, as in an electride, count as an atom's unless the density has a maximum there.", "The values leave out spin–orbit coupling."], "caution": "Some of these results are doubtful; see the notes after them.", "values": {"mean_charges_e": {"Hf": null, "Ti": 0.83, "Pd": -1.51}, "mean_basin_volumes_Å3": {"Hf": 16.9, "Ti": 13.0, "Pd": 22.0}, "electrons_outside_the_atoms_per_formula_unit": null}, "structure": {"origin_choice": 2, "cell": {"a": 3.182, "c": 10.43}, "sites": [["Hf", "2c", 0.25, 0.25, 0.0989], ["Ti", "2c", 0.25, 0.25, 0.4203], ["Pd", "2c", 0.25, 0.25, 0.7282]], "relaxed_in": "r²SCAN", "starting_structure": "a calculated one from the Open Quantum Materials Database"}, "ground_state": {"method": "r²SCAN", "program": "our DFT code", "energy_above_hull_meV_per_atom": 13, "magnetic_order": "none"}, "notes_on_the_results": {"notes": ["The density has maxima away from the nuclei, whose 0.19 electrons per formula unit belong to no atom.", "Some are so faint that a small change of the density could remove them. Hf has +0.88 e with them and about +0.73 without, so its charge is not settled."]}, "run_times": {"this_property": ["Our DFT code, r²SCAN single point with Bader charges (6 atoms, 864 k-points): 37 s on 4 vCPUs (AMD EPYC)."]}}